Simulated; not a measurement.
{"formula": "SrPb2CdF8", "space_group": "Pmmm", "property": "refractive index and optical absorption", "method": {"name": "r²SCAN by independent particles, moved to HSE06's gap, without excitons, local fields, phonons or spin–orbit coupling", "program": "dft", "known_error": "In our tests on 54 crystals with direct gaps over 1.2 eV, it missed the refractive index measured below the gap by 3% on average, while Abbe numbers were about a quarter too high, and absorption near the edge was often only half the measured."}, "notes": ["If p, d or f levels of Pb form a band edge, spin–orbit coupling mixes them, which can brighten a weak or forbidden transition, though not one that parity forbids, and can shrink the spread between polarisations.", "The onsets share the error of HSE06's gap. In our tests on ten halides of Tl or Pb, HSE06 without spin–orbit coupling missed the measured gap by 0.3 eV on average, either way.", "In our tests on five halides of Tl or Pb, HSE06's gap with the coupling was 0.4 to 1.0 eV narrower than the measured one.", "Coordinates of k are in the reciprocal axes of the conventional cell.", "The remaining notes are on the crystal's structure and ground state.", "Without spin–orbit coupling, the gap in r²SCAN of a halide of Tl or Pb is typically about 10% too narrow.", "With spin–orbit coupling a gap in r²SCAN is usually too narrow, so it needn't be nearer the real one than the gap without."], "caution": "Some of these results are doubtful; see the notes after them.", "values": {"refractive_index_at_long_wavelengths": 1.69, "electronic_permittivity": 2.85, "refractive_index_at_589_nm": 1.71, "birefringence_at_long_wavelengths": 0.005, "birefringence_at_589_nm": 0.005, "abbe_number": 43, "onset_of_direct_absorption_at_1_per_μm_eV": 5.79, "onset_above_band_gap_eV": 0.71, "onset_of_direct_absorption_at_10_per_μm_eV": 6.02, "direct_absorption_at_589_nm_per_μm": 0, "efficiency_of_an_ideal_solar_cell_0.5_μm_thick_by_direct_absorption_percent": 0.0}, "structure": {"cell": {"a": 4.066, "b": 5.795, "c": 8.081}, "sites": [["Sr", "1a", 0, 0, 0], ["Pb", "2t", 0.5, 0.5, 0.2591], ["Cd", "1c", 0, 0, 0.5], ["F", "2o", 0.5, 0.2462, 0], ["F", "2p", 0.5, 0.228, 0.5], ["F", "4u", 0, 0.2362, 0.2644]], "relaxed_in": "r²SCAN", "starting_structure": "a calculated one from the Alexandria database"}, "ground_state": {"method": "r²SCAN", "program": "dft", "energy_above_hull_meV_per_atom": 13, "magnetic_order": "none"}, "notes_on_the_results": {"notes": ["Every transition is moved up by 0.96 eV, which makes the least direct gap 5.11 eV, as in HSE06. The band gap in HSE06 is 5.08 eV, and without phonons nothing is absorbed between the two.", "The transition across r²SCAN's least direct gap, at the zone-boundary point k = (0, 0.5, 0), is forbidden or nearly so: its Kane energy 2|p|²/m is under 0.01 eV. The first transition at that point whose mean Kane energy is 1 eV or more lies 0.69 eV higher.", "Direct absorption that is under 1 per μm, but can still matter in a thick piece, begins at the least direct gap of 5.11 eV.", "Some polarisation reaches 1 per μm at 5.75 eV, and at 6.10 eV all of them do, a spread of 0.35 eV. By axis, it is first reached at 6.10 eV along a, 5.77 eV along b and 5.75 eV along c.", "Up to 12 eV, the mean ε₂, smoothed by 0.1 eV, has peaks of 2.4 at 6.6 eV, 3.4 at 8.8 eV and 2.9 at 9.9 eV.", "Spin–orbit coupling, which is left out, narrows the least direct gap by 0.21 eV, and may move the onsets by as much."]}, "run_times": {"this_property": ["HSE06 single point (12 atoms, 32 k-points): 12 s on 16 vCPUs (Intel Xeon).", "r²SCAN single point with independent-particle optics (12 atoms, 96 k-points, 48-point k-mesh for the optics, 102 bands, k·p interpolation between the k-points): 49 s on 4 vCPUs (Intel Xeon).", "r²SCAN single point with independent-particle optics (12 atoms, 96 k-points, 1 k-point for the optics, 28 empty bands): 19 s on 4 vCPUs (Intel Xeon).", "Together these used 7.7 vCPU-minutes."]}}